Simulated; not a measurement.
{"formula": "TiMn6Al5", "space_group": "Immm", "property": "electric field gradients and quadrupole couplings", "method": {"name": "r²SCAN", "program": "dft", "known_error": "In our tests on 74 crystals, none a known magnet or with a U, 83 quadrupole couplings lay typically 10% from the measured ones, but small ones can be far off, and in four salts with nearly degenerate d orbitals Fe's Mössbauer splittings were mostly 1.6 to 3 times too large."}, "notes": ["The gradients are for atoms at rest. Vzz is the tensor's principal value of largest size. A coupling is the size of eQVzz/h, for the isotope's tabulated quadrupole moment Q (Stone, IAEA, INDC(NDS)-0833, 2021). A site's number counts its element's sites in the structure's order.", "The gradients are those of the magnetic state, whose order, uneven filling of the orbitals or slight distortion can give a site a gradient or an asymmetry that the structure's symmetry forbids. Where it makes a site's atoms differ, the largest is given. An NQR line leaves out the hyperfine field of that order, which would split it.", "The remaining notes are on the crystal's structure and ground state.", "r²SCAN can give a metal moments that are too large, or that the real one lacks, and can choose the wrong order.", "r²SCAN's large moments on Mn made several metals' volumes over 5% too large in our tests."], "caution": "Some of these results are doubtful; see the notes after them.", "structure": {"cell": {"a": 4.315, "b": 6.124, "c": 12.936}, "sites": [["Ti", "2a", 0, 0, 0], ["Mn", "4h", 0, 0.2464, 0.5], ["Mn", "8l", 0, 0.2511, 0.1676], ["Al", "2d", 0.5, 0, 0.5], ["Al", "4i", 0, 0, 0.3328], ["Al", "4j", 0.5, 0, 0.1623]], "relaxed_in": "r²SCAN", "starting_structure": "a calculated one from the Alexandria database"}, "values": {"sites": {"Ti": {"Vzz_1e21_V_per_m2": 0.23, "asymmetry": 0.24, "isotope": "49Ti", "quadrupole_coupling_size_MHz": 1.37, "highest_NQR_line_MHz": 0.292}, "Mn1": {"Vzz_1e21_V_per_m2": 1.88, "asymmetry": 0.7, "isotope": "55Mn", "quadrupole_coupling_size_MHz": 15.0, "highest_NQR_line_MHz": 4.16}, "Mn2": {"Vzz_1e21_V_per_m2": -1.37, "asymmetry": 0.27, "isotope": "55Mn", "quadrupole_coupling_size_MHz": 11.0, "highest_NQR_line_MHz": 3.24}, "Al1": {"Vzz_1e21_V_per_m2": -1.63, "asymmetry": 0.18, "Vzz_axis": "along b", "isotope": "27Al", "quadrupole_coupling_size_MHz": 5.77, "highest_NQR_line_MHz": 1.72}, "Al2": {"Vzz_1e21_V_per_m2": 0.09, "asymmetry": 0.38, "Vzz_axis": "along b", "isotope": "27Al", "quadrupole_coupling_size_MHz": 0.325, "highest_NQR_line_MHz": 0.095}, "Al3": {"Vzz_1e21_V_per_m2": 0.76, "asymmetry": 0.07, "Vzz_axis": "along b", "isotope": "27Al", "quadrupole_coupling_size_MHz": 2.69, "highest_NQR_line_MHz": 0.807}}}, "ground_state": {"method": "r²SCAN", "program": "dft", "energy_above_hull_meV_per_atom": 17, "magnetic_order": "ferrimagnetic"}, "notes_on_the_results": {"notes": ["By Löwdin's projections, Al1's p orbital along the axis of Vzz holds 1.05 electrons, and the two across it 0.84 each on average; Al2's p orbital along the axis of Vzz holds 0.87 electrons, and the two across it 0.88 each on average; Al3's p orbital along the axis of Vzz holds 0.84 electrons, and the two across it 0.94 each on average. These counts move charge from anions to cations, so they compare only between sites with like neighbours, and to about 0.03 electron. In our tests such counts followed large changes of a gradient, but not always those of about 10%.", "At Ti, Mn1 and Mn2, a coarser mesh of k-points may change the gradient by up to a quarter, or by 0.04 × 10²¹ V/m² where it is small."]}, "run_times": {"this_property": ["r²SCAN single point with electric field gradients, 2 runs (12 atoms, spin-polarised): 30 s (540 k-points) and 42 s (1,125 k-points) on 16 vCPUs (AMD EPYC).", "r²SCAN single point (12 atoms, 540 k-points, spin-polarised): 36 s on 16 vCPUs (AMD EPYC).", "Together these used 29 vCPU-minutes."]}}